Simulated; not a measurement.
{"formula": "Bi4SiTe7", "space_group": "P-3m1", "property": "band gap under pressure", "method": {"name": "r²SCAN+rVV10, from cells of slightly less and more volume with the shape and atoms relaxed, at 0 K", "program": "dft", "known_error": "In our tests of r²SCAN on nine mostly stiff crystals without moments, the gap's dE/d ln V was on average 1.0 eV from the measured one and its dE/dP 7 meV per GPa, though a soft crystal's error per GPa can be many times that."}, "notes": ["Its molecules, chains or layers are only weakly bound to one another, so the modulus, and any slope per GPa, is rough.", "The remaining notes are on the crystal's structure and ground state.", "Without spin–orbit coupling, the gap in r²SCAN+rVV10 of a compound of Pb, Bi or Po can be far wider than the real one, as it is in PbTe and Bi₂Te₃.", "With spin–orbit coupling a gap in r²SCAN+rVV10 is usually too narrow, so it needn't be nearer the real one than the gap without."], "caution": "Some of these results are doubtful; see the notes after them.", "structure": {"cell": {"a": 4.336, "c": 24.426}, "sites": [["Bi", "2d", "1/3", "2/3", 0.1502], ["Bi", "2d", "1/3", "2/3", 0.4154], ["Si", "1a", 0, 0, 0], ["Te", "1b", 0, 0, 0.5], ["Te", "2c", 0, 0, 0.2217], ["Te", "2d", "1/3", "2/3", 0.6559], ["Te", "2d", "1/3", "2/3", 0.936]], "relaxed_in": "r²SCAN+rVV10", "starting_structure": "a calculated one from the Alexandria database"}, "values": {"gap_slope_with_pressure_meV_per_GPa": -140, "gap_slope_with_log_volume_eV": 4.14, "least_direct_gap_slope_with_log_volume_eV": 4.19, "hydrostatic_bulk_modulus_GPa": 29.5}, "ground_state": {"method": "r²SCAN+rVV10", "program": "dft", "energy_above_hull_meV_per_atom": 76, "band_gap_eV": 0.75, "band_gap_with_spin_orbit_eV": 0.0, "magnetic_order": "none"}, "notes_on_the_results": {"notes": ["With 2% less and more volume (steps of 0.02 in ln V), and the shape and atoms relaxed, the pressure changes by +0.65 and −0.53 GPa, which is a bulk modulus of 29.5 GPa. Each 1% of volume changes a by 0.20% and c by 0.61%.", "The r²SCAN+rVV10 gap changes by −84 meV when squeezed and by +82 meV when stretched, so dE/d ln V is 4.14 eV and dE/dP is −140.2 meV per GPa.", "The least direct gap changes by −84 meV when squeezed and by +84 meV when stretched, so its dE/d ln V is 4.19 eV and its dE/dP is −142.0 meV per GPa.", "Spin–orbit coupling closes the gap in r²SCAN+rVV10, so these values, which leave it out, may be far off."]}, "run_times": {"this_property": ["r²SCAN+rVV10 relaxation in a fixed cell, 7 runs (12 atoms, 144 k-points): from 7 s (1 step) to 21 s (5 steps) on 16 vCPUs (AMD EPYC), summing to 92 s.", "r²SCAN+rVV10 single point with band energies, 3 runs (12 atoms, 98 k-points): from 9 s to 10 s (both of those: bands at 27 k-points) on 16 vCPUs (AMD EPYC), summing to 28 s.", "Together these used 32 vCPU-minutes."]}}